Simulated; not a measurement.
{"formula": "Mg2Ga", "space_group": "P-62c", "property": "plasma frequency and Fermi velocity", "method": {"name": "r²SCAN", "program": "The DFT code and BoltzTraP2 26.3.1", "known_error": "In our tests on 28 metals, its plasma frequencies missed the measured ones by 13% in the median and were mostly too high, most of all in the magnets Fe and FeSn, at 1.7 and 2.6 times the measured."}, "notes": ["BoltzTraP2 interpolated the bands from 2280 irreducible k-points. The sums over the Fermi surface are at 300 K, without spin–orbit coupling. The plasma frequency is Drude's, unscreened. All electrons are taken to have one mean free path λ, which isn't calculated. Correlations that make electrons heavier are left out."], "values": {"plasma_frequency_eV": 4.1, "rms_fermi_velocity_1e5_m_per_s": 6.56, "resistivity_times_mean_free_path_1e-16_ohm_m2": 20.8, "lowest_plasma_frequency_eV": 3.53, "highest_plasma_frequency_eV": 5.05, "resistivity_times_mean_free_path_along_best_axis_1e-16_ohm_m2": 15.4, "resistivity_times_mean_free_path_along_worst_axis_1e-16_ohm_m2": 25.2}, "structure": {"cell": {"a": 7.718, "c": 6.869}, "sites": [["Mg", "6g", 0.2777, 0, 0], ["Mg", "6h", 0.0219, 0.6269, 0.25], ["Ga", "2b", 0, 0, 0.25], ["Ga", "4f", "1/3", "2/3", 0.5347]], "relaxed_in": "r²SCAN", "starting_structure": "a measured one from the Crystallography Open Database"}, "ground_state": {"method": "r²SCAN", "program": "dft", "energy_above_hull_meV_per_atom": 0, "magnetic_order": "none"}, "notes_on_the_results": {"notes": ["The plasma frequency is 3.53 eV in the ab plane and 5.05 along c, with a root mean square of 4.10.", "The resistivity times λ is 25.2 × 10⁻¹⁶ Ω m² in the ab plane and 15.4 along c, with a harmonic mean of 20.8."]}, "run_times": {"this_property": ["r²SCAN single point with band energies, 12 runs (18 atoms, 150 k-points): from 11 s (bands at 28 k-points) to 2.0 min (bands at 1,140 k-points) on 16 vCPUs (AMD EPYC), summing to 8.9 min.", "BoltzTraP2, band interpolation and Boltzmann transport, 6 runs (18 atoms, 8 bands): from 7 s (28 irreducible k-points) to 55 s (2,280 irreducible k-points) on 4 vCPUs (AMD EPYC), summing to 1.9 min.", "Together these used 2.5 vCPU-hours."]}}